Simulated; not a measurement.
{"material": "amorphous SiO₂/largely crystalline HfO₂ with an oxide layer of 50% Sn and 50% W, at 10.9×10¹⁴ cations/cm²", "family": "thinner and thicker dipole layers between amorphous silica and largely crystalline hafnia", "design": {"dopant": "W", "codopant": "Sn", "share": 50, "cations": 12}, "added_cations_1e14_per_cm2": {"Sn": 5.44, "W": 5.44}, "method": "Learned potentials made this structure. NEP89 quenched the two films, and PET-MAD relaxed them, and then, with every mass set to 25 u, melted the middle of the stack at 5000 K, held it at 3200 K for 4.5 ps, cooled it to 1400 K in 9 ps and then to 100 K, and relaxed it. r²SCAN at 500 eV (PAW, Γ point, dipole correction) then relaxed it for up to 12 steps, towards 0.12 eV/Å. Atoms tagged 0 stayed where the potentials put them, and those tagged 2 moved as one body. The undoped stacks' and crystalline oxides' values were calculated beforehand in the DFT code, with the same PAW files. A threshold shift is the vacuum step of a blank, which is the same stack with a layer of HfO₂, less this stack's. The blank's layer has as many cations as this one. What HSE06 adds to the blank is taken from a blank with eight. No cell was tested for whether bonds still join the silica to the hafnia.", "check_against_measurements": "At this dose the method failed its check. With La, Al and Y, mean shifts from the blank were 0.37 V off, where predicting no shift gives 0.29, though the three came out in the measured order. From the stack with no layer, which wasn't the check's zero, they were 0.20 V off. The measured values were interpolated or scaled from other doses, and the other elements and quantities are unchecked at this one. No measured shift was compared for Sn. No measured shift was compared for W.", "limits": "There is no silicon channel, gate metal or fixed charge, and the layer was put at the interface by hand. The potentials have no explicit long-range electrostatics. PET-MAD's energies favour large dipoles more than r²SCAN's do, so it probably exaggerates differences between layers. The slab's free faces can set its gap. The melt's height is fixed by an assumed volume for each oxide, which the added thickness mostly repeats.", "note": "This is one small glass. Its step scatters from glass to glass by 0.6 to 1.2 V, depending on the layer, so only the mean of many is a prediction. A state's shares are as the DFT code divides it among the atoms, and another division would give other shares.", "zero_of_the_shifts": "The blank only adds HfO₂ to HfO₂, which should shift nothing, yet its vacuum step lies 0.41 ± 0.05 V from that of the stack with no layer, for an unknown cause. So the zero of these shifts is unsure by about that much, and those from the blank were mostly more negative than the measured ones.", "threshold_shift_of_all_cells_V": {"mean": -0.424, "standard_error": 0.084, "cells": 115, "mean_from_the_stack_with_no_layer": -0.031}, "r2SCAN": {"vacuum_step_hafnia_less_silica_eV": -0.264, "slab_gap_eV": 2.143, "highest_filled_state_shares": {"O": 0.95, "Si": 0.0, "Hf": 0.04, "W": 0.01, "Sn": 0.01}, "lowest_empty_state_shares": {"O": 0.47, "Si": 0.0, "Hf": 0.04, "W": 0.27, "Sn": 0.22}, "threshold_shift_V": -0.993, "largest_force_left_eV_per_angstrom": 0.078, "dopants": {"Sn": {"effective_coordination_number": 5.33, "oxygen_bond_angstrom": 2.058, "share_of_its_oxygens_on_Si": 0.06, "share_of_its_oxygens_on_Hf": 0.68}, "W": {"effective_coordination_number": 4.38, "oxygen_bond_angstrom": 1.831, "share_of_its_oxygens_on_Si": 0.0, "share_of_its_oxygens_on_Hf": 0.58}}, "Si_O_Si_bridges": 47, "oxygens_on_one_Si": 2, "O_O_bonds": 0}, "HSE06_on_that_structure": {"vacuum_step_hafnia_less_silica_eV": -0.284, "slab_gap_eV": 3.156}, "structure_from_the_learned_potentials": {"cell_angstrom": [10.5, 10.5, 32.0], "elements": "O Si Si O O Si Si O O Si O O Si O O O O O Si O O O O O O O O O Si O O Si O O O Si Si O O O Si O O O Si O O Si O O Si Si Si O Si O O O O Si O O Si Si Si O Si Si O O O O Hf Hf O Hf Hf O O O Hf Hf O O O O O O O O O O Hf O O O Hf Hf Hf O O O O O O Hf O Hf O O O O O O O O O Hf Hf Hf O O O Hf O O O Hf O O Hf Hf Hf O O Hf O O Hf O O Hf O Hf W O W W W O Sn O Sn O O O O O O Sn O O Sn O O O O W O O O Sn O O O O O Sn W O O O O O O O", "tags": "100010111110100100110000101010101110111100001000010111000110101000100110121112112212122212122221121221112221121211222221211111121211212222111122111111111111111111111111111111111111111111", "positions_angstrom": [[10.075, 10.448, 10.179], [2.773, 7.508, 6.225], [5.548, 6.995, 7.029], [3.584, 1.217, 7.97], [2.362, 1.52, 10.272], [3.217, 6.475, 8.735], [10.196, 5.086, 10.774], [2.394, 2.942, 12.48], [4.352, 10.322, 10.036], [4.409, 10.063, 11.645], [8.192, 2.541, 9.337], [2.497, 7.604, 7.824], [2.211, 1.457, 11.901], [8.548, 8.969, 6.067], [0.393, 4.509, 6.804], [8.466, 8.279, 17.52], [6.854, 7.806, 7.541], [10.115, 5.268, 9.166], [3.789, 1.237, 9.526], [3.618, 8.668, 11.751], [9.142, 8.653, 8.637], [6.147, 5.694, 6.267], [2.276, 0.732, 5.838], [8.913, 0.657, 7.604], [1.226, 4.741, 11.134], [10.33, 0.14, 5.46], [0.794, 0.761, 12.331], [8.212, 4.478, 7.511], [10.034, 10.36, 11.809], [4.796, 1.503, 5.688], [9.115, 3.973, 11.261], [2.027, 4.667, 6.757], [2.961, 6.746, 10.267], [8.593, 0.376, 12.298], [4.927, 2.295, 9.938], [0.05, 9.358, 9.058], [5.178, 3.878, 9.763], [3.485, 0.621, 12.454], [5.957, 10.232, 12.118], [1.551, 7.415, 12.348], [6.69, 4.342, 6.968], [7.545, 0.778, 5.344], [4.416, 7.71, 6.073], [2.776, 3.269, 6.348], [7.2, 0.601, 11.512], [5.593, 3.934, 8.11], [2.401, 5.958, 5.789], [9.656, 5.201, 7.619], [9.346, 6.672, 7.008], [7.056, 2.213, 11.697], [8.824, 0.057, 6.072], [2.666, 4.433, 11.852], [10.476, 7.371, 12.66], [1.207, 8.62, 10.039], [1.202, 10.078, 6.165], [2.55, 5.073, 8.245], [4.798, 6.534, 8.389], [9.746, 6.445, 11.555], [3.914, 4.432, 10.718], [6.364, 1.635, 6.101], [6.569, 4.382, 10.448], [6.475, 1.238, 7.683], [7.757, 3.299, 10.716], [3.366, 1.736, 6.454], [7.773, 1.135, 8.666], [0.888, 9.844, 7.755], [2.32, 7.978, 11.059], [8.456, 7.984, 7.333], [6.737, 3.186, 5.856], [2.906, 5.351, 13.181], [7.344, 0.202, 9.929], [1.851, 8.677, 5.572], [9.491, 5.908, 21.104], [4.618, 2.108, 26.23], [8.181, 0.906, 21.73], [8.261, 2.741, 22.618], [9.773, 2.96, 19.259], [2.867, 0.959, 26.655], [0.412, 0.187, 20.666], [3.301, 7.096, 21.912], [2.865, 10.025, 25.127], [6.37, 10.023, 25.126], [9.991, 9.865, 23.071], [4.617, 3.36, 24.649], [2.611, 1.167, 19.239], [6.37, 8.651, 26.596], [9.868, 8.65, 26.607], [8.128, 8.612, 24.644], [3.962, 2.775, 20.898], [2.865, 6.212, 26.656], [0.162, 10.273, 17.669], [4.618, 0.636, 24.84], [9.865, 4.77, 25.132], [8.117, 5.888, 24.836], [6.368, 0.958, 26.654], [2.378, 2.066, 22.702], [8.226, 9.146, 22.445], [4.617, 7.358, 26.227], [9.493, 7.15, 16.207], [1.109, 8.612, 24.644], [8.12, 3.362, 24.647], [5.043, 0.391, 20.963], [4.132, 10.09, 15.522], [6.259, 2.242, 22.712], [1.116, 0.639, 24.838], [2.864, 4.771, 25.134], [4.616, 5.885, 24.841], [1.122, 3.704, 22.459], [6.901, 10.454, 15.967], [6.369, 3.4, 26.602], [3.082, 10.155, 22.863], [8.119, 0.639, 24.835], [10.196, 2.098, 22.884], [6.018, 2.593, 19.364], [1.116, 3.361, 24.651], [2.863, 8.651, 26.595], [6.367, 6.21, 26.654], [8.119, 2.106, 26.229], [6.367, 4.772, 25.131], [1.474, 4.822, 17.835], [4.618, 8.61, 24.644], [8.673, 1.203, 19.003], [10.386, 4.994, 19.022], [8.011, 3.691, 16.067], [6.21, 4.72, 23.017], [9.708, 4.589, 22.851], [6.28, 9.714, 22.975], [8.119, 7.358, 26.227], [0.796, 6.445, 16.712], [9.863, 3.398, 26.605], [4.447, 1.586, 22.57], [6.777, 7.99, 19.038], [1.114, 7.359, 26.228], [8.328, 3.806, 20.76], [9.864, 6.206, 26.656], [9.868, 10.02, 25.129], [9.867, 0.955, 26.656], [1.115, 5.887, 24.84], [4.617, 8.881, 21.952], [7.782, 6.283, 19.867], [8.837, 7.274, 22.242], [8.589, 10.465, 17.353], [2.867, 3.401, 26.606], [1.116, 2.105, 26.233], [1.368, 9.584, 15.992], [6.082, 6.939, 15.123], [4.803, 5.599, 22.341], [5.404, 5.853, 16.244], [5.325, 10.086, 16.771], [2.543, 8.793, 20.332], [0.353, 2.516, 15.71], [5.999, 4.195, 15.754], [1.915, 6.046, 14.798], [5.634, 7.174, 22.586], [8.995, 1.693, 16.317], [0.643, 3.074, 20.654], [0.608, 2.895, 17.704], [8.306, 5.64, 16.096], [5.991, 5.914, 18.015], [6.986, 0.655, 20.178], [2.526, 6.12, 19.135], [0.248, 7.528, 20.214], [6.818, 4.535, 19.462], [5.161, 5.182, 20.636], [3.353, 3.649, 18.308], [10.441, 6.717, 14.175], [5.241, 8.248, 20.185], [4.032, 2.259, 19.176], [5.374, 8.353, 17.345], [3.598, 5.927, 16.08], [10.0, 8.892, 12.507], [1.014, 0.564, 22.499], [1.419, 0.815, 15.362], [10.132, 9.092, 15.608], [7.736, 9.137, 20.49], [2.363, 9.269, 17.494], [6.774, 10.121, 18.45], [1.461, 10.042, 19.188], [1.956, 7.014, 20.558], [1.607, 4.196, 15.752], [3.197, 4.704, 22.934], [4.704, 1.033, 17.794], [2.064, 8.253, 15.007], [8.108, 3.753, 18.057], [9.531, 3.633, 14.78], [1.122, 5.652, 21.562]]}, "structure_after_r2SCAN": {"cell_angstrom": [10.5, 10.5, 32.0], "elements": "O Si Si O O Si Si O O Si O O Si O O O O O Si O O O O O O O O O Si O O Si O O O Si Si O O O Si O O O Si O O Si O O Si Si Si O Si O O O O Si O O Si Si Si O Si Si O O O O Hf Hf O Hf Hf O O O Hf Hf O O O O O O O O O O Hf O O O Hf Hf Hf O O O O O O Hf O Hf O O O O O O O O O Hf Hf Hf O O O Hf O O O Hf O O Hf Hf Hf O O Hf O O Hf O O Hf O Hf W O W W W O Sn O Sn O O O O O O Sn O O Sn O O O O W O O O Sn O O O O O Sn W O O O O O O O", "tags": "100010111110100100110000101010101110111100001000010111000110101000100110121112112212122212122221121221112221121211222221211111121211212222111122111111111111111111111111111111111111111111", "positions_angstrom": [[10.098, 10.468, 10.16], [2.773, 7.508, 6.225], [5.548, 6.995, 7.029], [3.584, 1.217, 7.97], [2.395, 1.534, 10.252], [3.217, 6.475, 8.735], [10.21, 5.073, 10.765], [2.409, 2.96, 12.448], [4.364, 10.301, 10.031], [4.439, 10.064, 11.648], [8.198, 2.538, 9.333], [2.497, 7.604, 7.824], [2.238, 1.469, 11.875], [8.548, 8.969, 6.067], [0.393, 4.509, 6.804], [8.874, 8.176, 17.26], [6.854, 7.806, 7.541], [10.115, 5.268, 9.166], [3.823, 1.222, 9.521], [3.625, 8.686, 11.758], [9.142, 8.653, 8.637], [6.147, 5.694, 6.267], [2.276, 0.732, 5.838], [8.913, 0.657, 7.604], [1.246, 4.734, 11.089], [10.33, 0.14, 5.46], [0.82, 0.779, 12.303], [8.212, 4.478, 7.511], [10.064, 10.362, 11.789], [4.796, 1.503, 5.688], [9.14, 3.956, 11.259], [2.027, 4.667, 6.757], [3.012, 6.755, 10.262], [8.622, 0.352, 12.288], [4.989, 2.252, 9.935], [0.05, 9.358, 9.058], [5.213, 3.84, 9.74], [3.52, 0.65, 12.424], [5.983, 10.232, 12.108], [1.589, 7.37, 12.265], [6.69, 4.342, 6.968], [7.545, 0.778, 5.344], [4.416, 7.71, 6.073], [2.776, 3.269, 6.348], [7.228, 0.59, 11.514], [5.593, 3.934, 8.11], [2.401, 5.958, 5.789], [9.656, 5.201, 7.619], [9.346, 6.672, 7.008], [7.101, 2.203, 11.712], [8.824, 0.057, 6.072], [2.708, 4.419, 11.745], [10.525, 7.357, 12.592], [1.231, 8.63, 10.014], [1.202, 10.078, 6.165], [2.55, 5.073, 8.245], [4.798, 6.534, 8.389], [9.755, 6.442, 11.511], [3.909, 4.394, 10.586], [6.364, 1.635, 6.101], [6.586, 4.359, 10.446], [6.475, 1.238, 7.683], [7.781, 3.29, 10.719], [3.366, 1.736, 6.454], [7.773, 1.135, 8.666], [0.888, 9.844, 7.755], [2.359, 7.995, 11.023], [8.456, 7.984, 7.333], [6.737, 3.186, 5.856], [3.106, 5.392, 12.967], [7.362, 0.2, 9.928], [1.851, 8.677, 5.572], [9.977, 5.722, 20.692], [5.118, 1.905, 25.789], [8.678, 0.724, 21.294], [8.754, 2.549, 22.192], [10.216, 2.76, 18.879], [3.366, 0.756, 26.213], [0.896, 0.068, 20.249], [3.79, 6.909, 21.544], [3.364, 9.822, 24.686], [6.87, 9.821, 24.684], [10.494, 9.675, 22.627], [5.117, 3.158, 24.207], [3.134, 0.992, 18.871], [6.869, 8.448, 26.154], [10.367, 8.447, 26.165], [8.628, 8.41, 24.202], [4.46, 2.622, 20.481], [3.365, 6.009, 26.214], [0.619, 10.095, 17.36], [5.117, 0.433, 24.398], [10.365, 4.567, 24.69], [8.617, 5.686, 24.394], [6.868, 0.756, 26.212], [2.877, 1.887, 22.271], [8.72, 8.963, 22.021], [5.117, 7.155, 25.786], [9.915, 7.024, 16.034], [1.609, 8.409, 24.202], [8.619, 3.16, 24.205], [5.519, 0.229, 20.543], [4.715, 9.877, 14.983], [6.76, 2.068, 22.286], [1.616, 0.436, 24.397], [3.364, 4.568, 24.692], [5.116, 5.683, 24.399], [1.631, 3.519, 22.024], [7.364, 10.28, 15.562], [6.868, 3.197, 26.16], [3.553, 9.963, 22.442], [8.619, 0.436, 24.394], [10.705, 1.919, 22.431], [6.474, 2.432, 18.901], [1.616, 3.158, 24.21], [3.363, 8.448, 26.154], [6.867, 6.008, 26.213], [8.619, 1.903, 25.788], [6.867, 4.569, 24.689], [1.924, 4.643, 17.537], [5.118, 8.408, 24.202], [9.101, 1.016, 18.594], [10.793, 4.832, 18.64], [8.367, 3.626, 15.686], [6.729, 4.55, 22.574], [10.194, 4.396, 22.408], [6.766, 9.542, 22.537], [8.618, 7.155, 25.785], [1.274, 6.388, 16.496], [10.363, 3.195, 26.164], [4.95, 1.423, 22.155], [7.204, 7.78, 18.651], [1.614, 7.156, 25.786], [8.787, 3.61, 20.334], [10.364, 6.004, 26.214], [10.367, 9.817, 24.688], [10.367, 0.752, 26.215], [1.614, 5.684, 24.398], [5.092, 8.694, 21.553], [8.261, 6.102, 19.492], [9.348, 7.108, 21.804], [9.005, 10.315, 16.937], [3.367, 3.198, 26.165], [1.616, 1.902, 25.792], [1.679, 9.562, 15.696], [6.589, 6.882, 14.643], [5.305, 5.424, 21.938], [5.86, 5.964, 15.884], [5.774, 9.895, 16.333], [3.05, 8.624, 19.96], [0.72, 2.472, 15.338], [6.394, 4.254, 15.453], [2.262, 6.078, 14.617], [6.143, 7.002, 22.148], [9.432, 1.579, 15.921], [1.153, 2.948, 20.197], [1.055, 2.723, 17.328], [8.728, 5.542, 15.897], [6.467, 5.816, 17.69], [7.449, 0.427, 19.78], [3.016, 5.942, 18.772], [0.756, 7.374, 19.785], [7.276, 4.379, 19.046], [5.643, 5.0, 20.228], [3.797, 3.486, 17.906], [10.588, 6.676, 14.067], [5.671, 8.08, 19.775], [4.529, 2.113, 18.762], [5.852, 8.096, 16.856], [4.058, 5.977, 15.678], [10.065, 8.882, 12.436], [1.517, 0.381, 22.09], [1.808, 0.758, 15.02], [10.416, 9.076, 15.355], [8.182, 8.951, 20.081], [2.857, 9.26, 17.076], [7.165, 9.938, 18.037], [1.993, 9.879, 18.838], [2.44, 6.841, 20.194], [1.958, 4.172, 15.444], [3.693, 4.509, 22.495], [5.129, 0.865, 17.294], [2.339, 8.21, 14.693], [8.546, 3.558, 17.653], [9.897, 3.574, 14.398], [1.608, 5.488, 21.178]]}, "run_times": ["melt and quench of 2 cells with the learned potential PET-MAD, 64 runs (186 atoms): 2,515 to 9,291 s each on 4 vCPUs (AMD EPYC, Intel Xeon).", "r²SCAN relaxation, 127 runs (186 atoms): 167 to 864 s each on 16 vCPUs (AMD EPYC, Intel Xeon).", "HSE06 single point, 4 runs (186 atoms): 613 to 890 s each on 16 vCPUs (AMD EPYC)."]}